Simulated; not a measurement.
{"formula": "MgHgI3", "space_group": "C2/m", "property": "Bader charges", "method": {"name": "r²SCAN+rVV10, with Bader's analysis of the density", "program": "our DFT code", "known_error": "In our tests on over 100 crystals, our DFT code's and VASP's mean charges of an element differed by 0.01 e in the median, and by about 0.3 e at most, in perchlorates, where our DFT code's match a calculation with all the electrons."}, "notes": ["Sites are numbered by element in the order of the structure's list, and are given only where an element's atoms differ by 0.05 e or more.", "A Bader charge is not an oxidation state: in a salt it's usually smaller, and in an alloy it also counts how the atoms share the space.", "Our own script averages the atoms' charges, and gives any maximum of the density on a bond between two like atoms of a non-metal or metalloid to those atoms.", "The values leave out spin–orbit coupling.", "The remaining notes are on the crystal's structure and ground state.", "The gap of a halide in r²SCAN+rVV10 is typically 25 to 35% too narrow, by our tests.", "With spin–orbit coupling a gap in r²SCAN+rVV10 is usually too narrow, so it needn't be nearer the real one than the gap without."], "caution": "The crystal's structure or ground state is in some doubt; see the notes after the results.", "structure": {"cell": {"a": 20.397, "b": 4.177, "c": 9.228, "beta": 107.2}, "sites": [["Mg", "4i", 0.171, 0, 0.5465], ["Hg", "4i", 0.4623, 0, 0.0927], ["I", "4i", 0.1221, 0, 0.8324], ["I", "4i", 0.2328, 0, 0.298], ["I", "4i", 0.4221, 0, 0.5861]], "relaxed_in": "r²SCAN+rVV10", "starting_structure": "a calculated one from the Alexandria database"}, "values": {"mean_charges_e": {"Mg": 1.68, "Hg": 0.31, "I": -0.66}, "charges_of_unlike_sites_e": {"I1": -0.41, "I2": -0.83, "I3": -0.75}, "mean_basin_volumes_Å3": {"Mg": 6.6, "Hg": 31.7, "I": 48.4}}, "ground_state": {"method": "r²SCAN+rVV10", "program": "our DFT code", "energy_above_hull_meV_per_atom": 66, "magnetic_order": "none"}, "notes_on_the_results": {"notes": ["The basins leave out 2% of the cell, where the density is under 0.001 electrons per bohr³.", "The remaining notes are on the crystal's structure and ground state.", "The crystal's relaxation moved far from the starting structure.", "The crystal's strongest bonds, judged by their lengths, formed chains before its relaxation, and now form a three-dimensional network."]}, "run_times": {"this_property": ["Our DFT code, r²SCAN+rVV10 single point with Bader charges (10 atoms, 108 k-points): 20 s on 16 vCPUs (Intel Xeon)."]}}